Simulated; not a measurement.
{"formula": "CaLa2PdPt2Sn3", "space_group": "Amm2", "property": "band gap", "method": {"name": "HSE06, without phonons or spin–orbit coupling", "program": "dft", "known_error": "In our tests HSE06 closed several narrow gaps, of up to 0.3 eV, and an optical one of 0.75 eV. A zero can also be false where the real crystal has a lower symmetry."}, "structure": {"cell": {"a": 4.194, "b": 13.211, "c": 7.578}, "sites": [["Ca", "2a", 0, 0, 0], ["La", "4d", 0, 0.2088, 0.3793], ["Pd", "2a", 0, 0, 0.5893], ["Pt", "4e", 0.5, 0.1685, 0.0931], ["Sn", "2b", 0.5, 0, 0.3332], ["Sn", "4e", 0.5, 0.121, 0.7185]], "relaxed_in": "r²SCAN", "starting_structure": "a calculated one from the Open Quantum Materials Database"}, "values": {"band_gap_eV": 0.0, "band_gap_with_spin_orbit_eV": null}, "ground_state": {"method": "r²SCAN", "program": "dft", "energy_above_hull_meV_per_atom": 7, "band_gap_eV": 0.0, "band_gap_with_spin_orbit_eV": 0.0, "magnetic_order": "none"}, "notes_on_the_results": {"notes": ["HSE06 with spin–orbit coupling wasn't run, since so plain a metal would have no gap with it either."]}, "run_times": {"this_property": ["HSE06 single point with band energies (9 atoms, 64 k-points, bands at 3 k-points): 28 s on 16 vCPUs (AMD EPYC)."]}}